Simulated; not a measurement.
{"formula": "CsSbBrF3", "space_group": "P-1", "property": "spin–orbit splittings at the band edges", "method": {"name": "r²SCAN with spin–orbit coupling", "program": "dft", "known_error": "In our tests on 11 semiconductors with no atom heavier than tellurium, r²SCAN's split-off energies were typically 5% under the measured ones (in Carrier and Wei, arXiv:cond-mat/0403409), while its gaps are usually too narrow, and its spin splittings have had only one test against measurement (Sakano et al., arXiv:1205.3005)."}, "notes": ["The bands, and so the gap, were made self-consistent with spin–orbit coupling, with no atom moved.", "The crystal has an inversion, which with time reversal keeps every level twofold, so no band's spins are split.", "Coordinates of k are in the reciprocal axes of the conventional cell.", "The remaining notes are on the crystal's structure and ground state.", "The gap of a halide in r²SCAN is typically 25 to 35% too narrow, by our tests."], "structure": {"cell": {"a": 4.614, "b": 8.044, "c": 9.257, "alpha": 111.65, "beta": 99.09, "gamma": 103.37}, "sites": [["Cs", "2i", 0.0094, 0.1801, 0.3453], ["Sb", "2i", 0.3217, 0.6484, 0.203], ["Br", "2i", 0.4441, 0.268, 0.0631], ["F", "2i", 0.2302, 0.2774, 0.7118], ["F", "2i", 0.3097, 0.6164, 0.4043], ["F", "2i", 0.3895, 0.9197, 0.3184]], "relaxed_in": "r²SCAN", "starting_structure": "a calculated one from the Open Quantum Materials Database"}, "values": {"r²SCAN_gap_without_the_coupling_eV": 4.31, "r²SCAN_gap_with_the_coupling_eV": 4.22, "valence_top_at": "near k = (0.08, −0.08, 0.33)", "conduction_bottom_at": "zone-boundary point k = (0, 0.5, −0.5)", "valence_spin_splitting_meV": 0, "valence_spin_splitting_coefficient_α_eV_Å": 0, "conduction_spin_splitting_meV": 0, "conduction_spin_splitting_coefficient_α_eV_Å": 0}, "ground_state": {"method": "r²SCAN", "program": "dft", "energy_above_hull_meV_per_atom": 0, "magnetic_order": "none"}, "notes_on_the_results": {"notes": ["Without the coupling, neither edge is a threefold level that lies clear of the other bands, so no split-off energy is given."]}, "run_times": {"this_property": ["r²SCAN+SOC single point with band energies (12 atoms, 45 k-points, with a search for the band edges over many further k-points): 12 s on 16 vCPUs (Intel Xeon)."]}}